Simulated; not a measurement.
{"title": "In in place of Al, by its depth in H-covered AlN(000-1)", "sort": "surface segregation", "process": "epitaxy on AlN from the vapour, or its doping, pretreatment or contamination", "equation": "In (deep) + Al (shallow) → In (shallow) + Al (deep)", "surface": "H-covered AlN(000-1): the face that ends in N. Three top atoms in four bear H.", "series": [{"series": "surface segregation, as the crystal changes (dopant: In; its sublattice: cation sites; face: (000-1); cover: H; with one top atom in four uncovered)", "what_changes": "the crystal", "here": "AlN"}, {"series": "surface segregation, as the face changes (dopant: In; its sublattice: cation sites; crystal: AlN; cover: H)", "what_changes": "the face", "here": "(000-1), with one top atom in four uncovered"}, {"series": "surface segregation, as the dopant changes (its sublattice: cation sites; crystal: AlN; face: (000-1); cover: H; with one top atom in four uncovered)", "what_changes": "the dopant", "here": "In"}], "method": {"slab": "The slab has 10 atomic layers, and was built at the bulk's r²SCAN+rVV10 lattice constants. Its lowest two layers are held, as is the underside's ending of H on three dangling bonds in four and NH₃ on the fourth. The top's reconstruction and cover were chosen, and weren't tested against others. The dopant was relaxed from the lattice's sites. No other form, such as an interstitial, was searched for. For this record DFT relaxed all but the 45 held atoms of the slab's 150 (Al₅₉InN₆₃H₂₇), in a periodic cell of 10.75 by 10.75 Å at 120° (1.00 nm²) that is 27.5 Å high.", "dft": "Plane-wave PAW DFT in our DFT code, with a cutoff of 510 eV (around which the plane waves fade out), a 2×2 mesh of k-points shifted from Γ by 0.5 and 0.5 of a step, Gaussian smearing of 0.02 eV and a dipole correction. Structures were converged on r²SCAN+rVV10's own forces, to 0.03 eV/Å unless a doubt says otherwise, by our optimiser, in which a learned potential only chooses the next point. Each energy is then a single point with a search for lower electronic states, magnetic ones included. The values in HSE06-D3(BJ), rev-vdW-DF2, RPBE and ωB97M-V are such single points on r²SCAN+rVV10's structures, and not those methods' own minima or saddles. RPBE has no dispersion term, so can put a state that dispersion binds, as it does a large adsorbed molecule, far too high.", "search": "Each slab was relaxed by DFT from the built lattice, with no search for rebuilt forms, so a lower form may exist."}, "known_errors": ["This sort of step missed our check against measurements. Against 6 measured segregation enthalpies on Si(001) and Ge(001), r²SCAN+rVV10 was off by 0.29 eV on average (53% of their mean size), and too low in 4. On the same structures the error was 0.30 eV (53%) in HSE06-D3(BJ), 0.26 eV (47%) in rev-vdW-DF2, 0.28 eV (51%) in RPBE. Of 9 differences over 0.3 eV between those cases, r²SCAN+rVV10 had the right sign in 8, and was off by 0.39 eV (72%) on average. The references are all one laboratory's, from growth that may not have reached equilibrium, and no compound was checked.", "On our structures, mostly of non-metals, VASP's single points repeated 133 of r²SCAN+rVV10's barriers to 0.008 eV on average (1% of their mean size), and 159 reaction energies to 0.012 eV (1%). A finer k-mesh moved such values by under 0.01 eV on average (under 1%), and by 0.17 eV at most.", "Segregation energies can depend more on the k-mesh than that average, where the dopant gives a carrier. A dopant can also give its carrier to the surface's own states, and its energy then needn't have levelled off by the deep reference's layer.", "Energies are electronic ones, extrapolated to no smearing, with no zero-point, thermal or entropy terms and no spin–orbit coupling. They hold for this slab and coverage, and the slab's size wasn't varied for this case."], "values": [{"quantity": "segregation energy to the second atomic layer", "definition": "The neutral slab's energy with the In atom there, less that with it in the sixth atomic layer, so it's negative where the shallower site is favoured. There is one In atom to 100 Å² of the face, so neither state is the dilute bulk's. Where a layer has several such sites, the lowest counts.", "eV": {"r²SCAN+rVV10": -0.19, "HSE06-D3(BJ)": -0.21, "rev-vdW-DF2": -0.2, "RPBE": -0.22, "ωB97M-V": -0.2}, "agreement": "The slab's 4 methods with dispersion agree on the sign, and span 0.02 eV, or 11% of r²SCAN+rVV10's value. RPBE, without dispersion, has the same sign as r²SCAN+rVV10."}, {"quantity": "segregation energy to the fourth atomic layer", "definition": "As for the value before, at this site.", "eV": {"r²SCAN+rVV10": -0.14, "HSE06-D3(BJ)": -0.13, "rev-vdW-DF2": -0.13, "RPBE": -0.12, "ωB97M-V": -0.14}, "agreement": "The slab's 4 methods with dispersion agree on the sign, and span 0.01 eV, or 7% of r²SCAN+rVV10's value. RPBE, without dispersion, has the same sign as r²SCAN+rVV10."}], "states": {"about": "All of these are r²SCAN+rVV10's, unless a key names another method. An atom's number is its place in the cell, and a bonded neighbour is any atom within about 1.3 times the sum of the covalent radii, which at a saddle can be a mere contact. A slab's gap and edges are those of the whole thin slab at its k-points, surface states and underside included, so they aren't the material's own. Those points omit Γ, so they can overstate even the slab's gap, and serve only to compare states. The dipole is the whole cell's, and is positive where its positive end is on top.", "each": [{"state": "In in the second atomic layer", "formula": "Al₅₉InN₆₃H₂₇", "forms_relaxed_by_dft": 2, "bonded_neighbours_Å": {"In18": "N5 2.10, N8 2.10, N4 2.10, N30 2.12"}, "bader_charges_e": {"In18": 1.57}, "gap_eV": {"r²SCAN+rVV10": 3.28, "HSE06-D3(BJ)": 3.78}, "band_edges_from_the_vacuum_eV": {"r²SCAN+rVV10": {"highest_filled": -4.04, "lowest_empty": -0.76}, "HSE06-D3(BJ)": {"highest_filled": -4.51, "lowest_empty": -0.74}}, "dipole_e_Å": 1.16, "positions_Å": "N4 4.60 1.35 18.97; N5 1.56 3.10 18.97; N8 4.60 4.86 18.97; In18 3.58 3.10 18.40; N30 3.58 3.10 16.28"}, {"state": "In in the fourth atomic layer", "formula": "Al₅₉InN₆₃H₂₇", "forms_relaxed_by_dft": 2, "bonded_neighbours_Å": {"In37": "N35 2.11, N27 2.11, N25 2.11, N49 2.12"}, "bader_charges_e": {"In37": 1.56}, "gap_eV": {"r²SCAN+rVV10": 3.43, "HSE06-D3(BJ)": 3.89}, "band_edges_from_the_vacuum_eV": {"r²SCAN+rVV10": {"highest_filled": -4.1, "lowest_empty": -0.66}, "HSE06-D3(BJ)": {"highest_filled": -4.58, "lowest_empty": -0.68}}, "dipole_e_Å": 1.12, "positions_Å": "N25 3.80 0.00 16.48; N27 0.79 1.74 16.48; N35 0.79 -1.74 16.48; In37 1.79 0.00 15.83; N49 1.79 0.00 13.72"}, {"state": "In in the sixth atomic layer", "formula": "Al₅₉InN₆₃H₂₇", "forms_relaxed_by_dft": 2, "bonded_neighbours_Å": {"In63": "N75 2.09, N49 2.10, N53 2.10, N51 2.10"}, "bader_charges_e": {"In63": 1.55}, "gap_eV": {"r²SCAN+rVV10": 3.47, "HSE06-D3(BJ)": 3.93}, "band_edges_from_the_vacuum_eV": {"r²SCAN+rVV10": {"highest_filled": -4.13, "lowest_empty": -0.66}, "HSE06-D3(BJ)": {"highest_filled": -4.61, "lowest_empty": -0.68}}, "dipole_e_Å": 1.1, "positions_Å": "N49 1.89 -0.17 13.99; N51 -1.09 1.55 13.96; N53 1.89 3.27 13.96; In63 0.90 1.54 13.30; N75 0.90 1.55 11.21"}]}, "run_times": ["r²SCAN+rVV10 relaxation in our DFT code, with the learned potential PET-MAD choosing the steps, 6 runs (150 atoms): 61 to 264 s each on 16 vCPUs (AMD EPYC, Intel Xeon).", "r²SCAN+rVV10 single point in our DFT code, with a search for lower electronic states, 6 runs (150 atoms): 89 to 179 s each on 16 vCPUs (AMD EPYC, AMD EPYC 9755, Intel Xeon).", "rev-vdW-DF2 single point in our DFT code, with a search for lower electronic states, 3 runs (150 atoms): 46 to 289 s each on 16 vCPUs (AMD EPYC, Intel Xeon).", "RPBE single point in our DFT code, with a search for lower electronic states, 3 runs (150 atoms): 54 to 167 s each on 16 vCPUs (AMD EPYC, Intel Xeon).", "HSE06-D3(BJ) single point in our DFT code, with a search for lower electronic states, 3 runs (150 atoms): 480 to 980 s each on 16 vCPUs (AMD EPYC 9755, Intel Xeon).", "ωB97M-V single point in our DFT code, with a search for lower electronic states, 3 runs (150 atoms): 1,694 to 1,837 s each on 16 vCPUs (AMD EPYC, Intel Xeon 6975P-C)."]}